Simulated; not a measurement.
{"series": "AlH3(N(CH3)3)* → AlH3* + N(CH3)3* on CoAl(110)", "what_changes": "the layer that covers the face", "about": "These values are gathered from the members' own records, and the series may have further members that aren't given here. A pair of members is compared in the methods that have both. The methods disagree on it if two put it in opposite orders, each by more than any stated margin, and it's otherwise too close to tell if one is within that margin. Signs are counted likewise. A percentage is null where the mean size is within the margin. Agreement between methods doesn't show that they're right.", "quantities": [{"quantity": "the top above the free molecule, in eV", "methods_and_checks": ["Plane-wave PAW DFT. rev-vdW-DF2 made the structures and vibrations, from starts that learned potentials proposed, and r²SCAN+rVV10, optB88-vdW and RPBE are single points on those structures. optB88-vdW is close kin to rev-vdW-DF2, so their agreement shows little. RPBE has no dispersion, so it binds large fragments too weakly, to the slab and to each other. A star marks what is adsorbed. Energies are electronic, with no zero-point energy unless they say so. PET-MAD ran with D3 dispersion. A covered cell keeps its whole layer, and no barrier to getting through that is counted. Against 15 barriers of small molecules on Ru, Rh, Ir and NiAl, derived from measurements (three are those of functionals that match molecular beams, one of them RPBE), the mean absolute error was 0.41 eV (46% of the mean size) in rev-vdW-DF2, 0.50 (55%) in r²SCAN+rVV10, 0.35 (39%) in optB88-vdW and 0.16 (18%) in RPBE. On average rev-vdW-DF2 put the 7 from the gas 0.56 eV (77%) too low, the 5 splittings on the surface 0.29 eV (31%) too low and the 3 recombinations 0.28 eV (22%) too high. In rev-vdW-DF2, 29 differences between them of over 0.2 eV (0.87 on average) were 58% off, and 86% had the right sign. So rev-vdW-DF2 missed our pass mark (0.2 eV and 25%, with differences under 50% off and 85% right in sign). RPBE met it. Trends between faces are barely tested. No measured case had a halogen, a precursor or a large ligand, or was on Mo or a silicide. That check is of clean faces. Among spectators only two values were checked, water's binding among O on Ru and CO's barrier to burning among O on Rh (with 0.44 of a layer, against the measured 0.5), and the mean absolute error was 0.18 eV (20% of the mean size) in rev-vdW-DF2, 0.33 (37%) in r²SCAN+rVV10, 0.18 (21%) in optB88-vdW and 0.27 (30%) in RPBE. These are too few for a pass."], "members": [{"member": "none", "rev-vdW-DF2": -2.67, "r²SCAN+rVV10": -3.04, "optB88-vdW": -2.53, "RPBE": -1.88}, {"member": "CH2CHCH2*, 3 in the cell, or 3.3 a nm²", "note": "On the lowest proposed path DFT couldn't converge this step's saddle, so the barrier is only an estimate, which may be too high or too low. Its own record lists doubts.", "rev-vdW-DF2": -2.3, "r²SCAN+rVV10": -2.76, "optB88-vdW": -2.22, "RPBE": -1.36}, {"member": "PF3*, 3 in the cell, or 3.3 a nm²", "note": "On the lowest proposed path DFT found no saddle, and its products relaxed straight back to the reactants. The path may rise further, so the barrier is a lower bound for it. Its own record lists doubts.", "r²SCAN+rVV10": -2.72, "optB88-vdW": -2.3, "RPBE": -1.63}, {"member": "CO*, 6 in the cell, or 6.6 a nm²", "note": "On the lowest proposed path DFT found no saddle, and its products relaxed straight back to the reactants. The path may rise further, so the barrier is a lower bound for it. Its own record lists doubts.", "rev-vdW-DF2": -1.67, "r²SCAN+rVV10": -2.06, "optB88-vdW": -1.58, "RPBE": -0.78}, {"member": "Cl*, 6 in the cell, or 6.6 a nm²", "note": "In DFT a rough band between a minimum of the reactants and one of the products showed no saddle above both, so the top is the highest minimum on it. Its own record lists doubts.", "rev-vdW-DF2": -1.78, "r²SCAN+rVV10": -1.98, "optB88-vdW": -1.72, "RPBE": -0.9}, {"member": "Al*, 13 in the cell, or 14.3 a nm²", "note": "Its own record lists doubts.", "rev-vdW-DF2": -1.0, "r²SCAN+rVV10": -0.99, "optB88-vdW": -1.04, "RPBE": -0.39}]}]}